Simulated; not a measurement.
{"formula": "KYbSe2", "space_group": "R-3m", "property": "band gap", "method": {"name": "HSE06, without phonons or spin–orbit coupling", "program": "dft", "known_error": "We have no test on such magnets, and in our tests on 44 magnetic insulators of 3d metals HSE06 missed the measured gap by 0.7 eV on average."}, "notes": ["Whether the gap is direct is judged in the zone of the magnetic cell, which is twice as large as the crystal's primitive cell and folds its bands.", "HSE06 with spin–orbit coupling isn't set up here for magnets.", "Spin–orbit coupling, which is left out, splits a partly filled f shell, and may change this gap markedly.", "The remaining notes are on the crystal's structure and ground state.", "r²SCAN binds trivalent Yb too weakly, by about 0.6 eV for each Yb atom beyond its usual error, and divalent YbCl₂ by 0.4, in our tests against measurement. It also puts Yb's filled 4f levels too high, which narrows the gap of a compound of divalent Yb or closes it.", "r²SCAN+rVV10 can give a metal moments that are too large, or that the real one lacks, and can choose the wrong order."], "caution": "The crystal's structure or ground state is in some doubt; see the notes after the results.", "structure": {"cell": {"a": 4.158, "c": 22.481}, "sites": [["K", "3a", 0, 0, 0], ["Yb", "3b", 0, 0, 0.5], ["Se", "6c", 0, 0, 0.2346]], "relaxed_in": "r²SCAN+rVV10", "starting_structure": "a measured one from the Crystallography Open Database"}, "values": {"band_gap_eV": 1.55, "gap_type": "indirect", "least_direct_gap_eV": 1.7, "band_gap_with_spin_orbit_eV": null, "sizes_of_the_largest_moments_within_atomic_spheres_μB": {"Yb": 0.96}}, "measured": ["Measured: ordered moment 0.58 μB (single crystal, for Yb, nuclear Schottky anomaly in zero-field heat capacity)."], "ground_state": {"method": "r²SCAN+rVV10", "program": "dft", "energy_above_hull_meV_per_atom": 0, "band_gap_eV": 0.0, "band_gap_with_spin_orbit_eV": 0.0, "magnetic_order": "antiferromagnetic"}, "notes_on_the_results": {"notes": ["The structure was relaxed as a metal's, since r²SCAN+rVV10 leaves it no gap.", "The remaining notes are on the crystal's structure and ground state.", "With an open 4f shell on Yb, the crystal may really have a gap: in our tests r²SCAN left none in NaYbS₂, to which HSE06 gave 2.2 eV."]}, "run_times": {"this_property": ["HSE06 single point with band energies, 2 runs (8 atoms, 80 k-points, spin-polarised): 12 min (bands at 5 k-points) and 14 min (bands at 6 k-points) on 16 vCPUs (AMD EPYC)."]}}